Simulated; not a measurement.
{"formula": "Y4Ir2Ga", "space_group": "R-3m", "property": "orbital make-up of the electronic states", "method": {"name": "r²SCAN, with Löwdin's projections of the states", "program": "our DFT code", "known_error": "In our tests on 61 crystals, our DFT code and VASP agreed within 0.05 eV on a centre and 1 point on a share nine times in ten, but another choice of orbitals often changes a share by 10 to 60% of itself, and typically moves a centre by 0.1 eV, or by 0.3 for an early metal's d and 0.7 for a metal's p."}, "notes": ["Our DFT code projects the states on free atoms' orbitals, made orthogonal by Löwdin's method, and our own script averages over energy, so counts and shares are approximate.", "A shell's centre is the mean energy of the middle 80% of its filled states, over all its element's atoms, and its marks are the means around their 10% and 90% points. Its count includes its share of the bonds, so a formally empty shell has one too.", "Energies are from the Fermi level, and states are counted down to −12 eV, or −17 for Y 4d, Ga 4s and Ga 4p. A shell may have gaps between its marks, so its centre is a mean and needn't be a level. Weight in a distant band can pull a mark far out, and the centre too.", "Densities of states are of both spins, and are converged to about 5%, except beside narrow peaks and in dips. Those at the Fermi level are averaged over about 0.1 eV, so beside a steep edge they take in its tail.", "The rest of the states lies in shells that aren't named, such as most elements' outer s, or in no orbital, as between the atoms. Most metals' empty p shells aren't projected on, so their neighbours' counts and shares take in part of that weight.", "The d shell of Y is wide enough to take in part of the neighbours' states, so its weight in the filled states and at the Fermi level can be too high.", "These states are calculated without spin–orbit coupling, which would split Ir 5d."], "structure": {"cell": {"a": 4.873, "c": 23.659}, "sites": [["Y", "6c", 0, 0, 0.1285], ["Y", "6c", 0, 0, 0.3801], ["Ir", "6c", 0, 0, 0.2514], ["Ga", "3a", 0, 0, 0]], "relaxed_in": "r²SCAN", "starting_structure": "a calculated one from the Alexandria database"}, "values": {"filled_shells": {"Y 4d": {"electrons_per_atom": 2.0, "centre_eV": -2.23, "lower_mark_eV": -4.5, "upper_mark_eV": -0.4}, "Ir 5d": {"electrons_per_atom": 8.1, "centre_eV": -2.56, "lower_mark_eV": -3.1, "upper_mark_eV": -1.7}, "Ga 4s": {"electrons_per_atom": 1.2, "centre_eV": -6.35, "lower_mark_eV": -7.4, "upper_mark_eV": -2.2}, "Ga 4p": {"electrons_per_atom": 2.4, "centre_eV": -2.1, "lower_mark_eV": -4.4, "upper_mark_eV": -0.3}}, "states_at_the_fermi_level_per_eV_per_atom": 0.52, "mean_states_per_eV_per_atom_in_ranges_from_the_fermi_level": {"−1.5 to 0 eV": 0.55, "−0.3 to 0 eV": 0.6, "0 to 0.3 eV": 0.44, "0 to 1.5 eV": 0.65}, "shares_at_the_fermi_level_percent": {"Y 4d": 54, "Ga 4p": 16, "Ir 5d": 13, "Ga 4s": 2, "the rest": 16}, "states_at_the_fermi_level_per_eV_per_atom_of_its_element": {"Y 4d": 0.49, "Ir 5d": 0.23, "Ga 4s": 0.064, "Ga 4p": 0.57}}, "ground_state": {"method": "r²SCAN", "program": "our DFT code", "energy_above_hull_meV_per_atom": 62, "magnetic_order": "none"}, "notes_on_the_results": {"notes": ["Within 1.5 eV of the Fermi level the density of states, per eV and atom and averaged over about 0.1 eV, is highest (1.07) at +1.25 eV. Within 1.5 eV of the Fermi level it is lowest (0.38) at −1.25 eV."]}, "run_times": {"this_property": ["Our DFT code, r²SCAN single point with density of states (7 atoms, 9×9×9 k-mesh, 16×16×16 k-mesh for the density of states): 22 s on 16 vCPUs (AMD EPYC)."]}}